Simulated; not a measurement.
{"formula": "Ba2VCl6", "space_group": "P2_1/c", "property": "effective masses", "method": {"name": "r²SCAN+U+rVV10 without spin–orbit coupling or phonons, as the bare bands' conductivity masses, averaged over each edge's carriers at 300 K", "program": "The DFT code and BoltzTraP2 26.3.1"}, "notes": ["A carrier's mass is the harmonic mean over directions.", "The distance to the next band is the least at one k-point, among the states within 0.1 eV of the edge.", "The moments are held in their order, which a real crystal may have lost at 300 K. Another order, even of nearly the same energy, can halve or double a heavy mass.", "Values are capped at 50 mₑ. A heavier mass is only rough, and the interpolation's noise can make it far too light.", "These masses can depend strongly on the U, and with the same U two codes differed by a quarter in one of our tests. Real carriers in such a crystal may hop as small polarons, which are left out.", "Coordinates of k are in the reciprocal axes of the conventional cell.", "The remaining notes are on the crystal's structure and ground state.", "In our tests on five chlorides and bromides, the gap in r²SCAN with a U was up to 1.5 eV too narrow.", "r²SCAN+U+rVV10 can choose the wrong magnetic order, or give one to a crystal that really has none."], "caution": "Some of these results are doubtful; see the notes after them.", "structure": {"cell": {"a": 6.508, "b": 7.826, "c": 11.426, "beta": 122.95}, "sites": [["Ba", "4e", 0.2859, 0.1003, 0.7418], ["V", "2a", 0, 0, 0], ["Cl", "4e", 0.1706, 0.0179, 0.2534], ["Cl", "4e", 0.2066, 0.7132, 0.0455], ["Cl", "4e", 0.3614, 0.1656, 0.0417]], "relaxed_in": "r²SCAN+U+rVV10 (U = 1 eV on V)", "starting_structure": "a calculated one from the Alexandria database"}, "values": {"electron_mass_mₑ": 15, "electron_masses_by_direction_mₑ": {"along b": 5.8, "along a": 38, "normal to the ab plane": "over 50"}, "electron_density_of_states_mass_mₑ": 12, "effective_density_of_conduction_states_at_300_K_per_cm3": 1e+21, "conduction_bottom_at": "zone-boundary point k = (0.5, 0.5, −0.5)", "distance_to_the_next_conduction_band_of_its_spin_eV": 0.09, "hole_mass_mₑ": "over 50", "hole_masses_by_direction_mₑ": {"along b": 39, "at 3° from a": "over 50", "at 3° from the normal to the ab plane": "over 50"}, "hole_density_of_states_mass_mₑ": 27, "effective_density_of_valence_states_at_300_K_per_cm3": 3.4e+21, "valence_top_at": "zone-boundary point k = (0, 0, 0.5)", "distance_to_the_next_valence_band_of_its_spin_eV": 0.01}, "ground_state": {"method": "r²SCAN+U+rVV10", "program": "dft", "energy_above_hull_meV_per_atom": 3, "magnetic_order": "antiferromagnetic", "kind_of_order_is_decided_in_this_method": false}, "notes_on_the_results": {"notes": ["Electrons, whose edge lies at the zone-boundary point k = (0.5, 0.5, −0.5): 5.80 mₑ along b, 38.4 along a and 220 normal to the ab plane, with a harmonic mean of 14.8. Their density-of-states mass, with all bands and valleys, is 11.9 mₑ. At the edge's own wavevector, the next band of its spin lies 0.18 eV higher. Among the states within 0.1 eV of the edge, that vertical distance falls to about 0.09 eV.", "Holes, whose edge lies at the zone-boundary point k = (0, 0, 0.5): 39.0 mₑ along b, 450 at 3° from a and 800 at 3° from the normal to the ab plane, with a harmonic mean of 100. Their density-of-states mass, with all bands and valleys, is 26.6 mₑ. At the edge's own wavevector, the next band of its spin lies 0.04 eV lower. Among the states within 0.1 eV of the edge, that vertical distance falls to about 0.01 eV.", "HSE06 puts the conduction bottom at zone-boundary point k = (0.5, 0, 0), so the electrons' masses may differ from these.", "HSE06 puts the valence top at zone-boundary point k = (0.5, 0.5, 0), so the holes' masses may differ from these.", "The remaining notes are on the crystal's structure and ground state.", "The magnetic order is undecided, since the lowest states are too close to rank with confidence.", "The gap depends on the order: in r²SCAN+U+rVV10 and on the same k-points, another state, with a net moment of 3.0 μB per formula unit, has a gap that is 0.12 eV narrower."], "on_the_method": {"known_error": "We have no test on magnets or on bands as narrow as its electrons' and holes', whose masses depend strongly on the functional and the U, and whose real carriers often hop as small polarons."}}, "run_times": {"this_property": ["r²SCAN+U+rVV10 single point with band energies, 5 runs (18 atoms, 80 k-points, spin-polarised): from 41 s (bands at 1 k-point) to 2.4 min (bands at 320 k-points) on 16 vCPUs, summing to 8.3 min.", "BoltzTraP2, band interpolation and Boltzmann transport (18 atoms, 12 bands, 326 irreducible k-points): 5 s on 4 vCPUs (AMD EPYC).", "Together these used 2.2 vCPU-hours."]}}